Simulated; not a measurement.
{"formula": "C9H3F5O2", "space_group": "P-1", "property": "band gap", "method": {"name": "HSE06, without phonons or spin–orbit coupling, but for the values that name the coupling", "program": "dft", "known_error": ""}, "notes": ["Coordinates of k are in the reciprocal axes of the conventional cell."], "structure": {"cell": {"a": 4.268, "b": 7.463, "c": 12.717, "alpha": 94.28, "beta": 92.34, "gamma": 103.95}, "sites": [["C", "2i", 0.004, 0.1153, 0.2907], ["C", "2i", 0.0219, 0.7397, 0.7678], ["C", "2i", 0.0266, 0.2217, 0.9326], ["C", "2i", 0.0503, 0.3968, 0.8845], ["C", "2i", 0.1673, 0.5947, 0.1933], ["C", "2i", 0.1866, 0.4374, 0.2509], ["C", "2i", 0.2464, 0.1406, 0.3702], ["C", "2i", 0.4276, 0.4574, 0.3325], ["C", "2i", 0.4607, 0.3131, 0.391], ["H", "2i", 0.2471, 0.5116, 0.9152], ["H", "2i", 0.2303, 0.1085, 0.037], ["H", "2i", 0.3509, 0.7211, 0.2169], ["O", "2i", 0.1862, 0.9207, 0.0933], ["O", "2i", 0.2573, 0.2325, 0.0068], ["F", "2i", 0.2067, 0.0483, 0.7274], ["F", "2i", 0.2598, 0.7743, 0.843], ["F", "2i", 0.2708, 0.0003, 0.4252], ["F", "2i", 0.3009, 0.6608, 0.5343], ["F", "2i", 0.3611, 0.3797, 0.6441]], "relaxed_in": "r²SCAN+rVV10", "starting_structure": "a measured one from the Crystallography Open Database"}, "values": {"band_gap_eV": 3.6, "gap_type": "indirect", "valence_top_at": "zone-boundary point k = (0.5, 0, 0)", "conduction_bottom_at": "Γ", "least_direct_gap_eV": 3.64, "least_direct_gap_at": "zone-boundary point k = (0, 0.5, 0)", "band_gap_with_spin_orbit_eV": 3.6}, "ground_state": {"method": "r²SCAN+rVV10", "program": "dft", "energy_above_hull_meV_per_atom": 306, "band_gap_eV": 2.81, "magnetic_order": "none"}, "notes_on_the_results": {"notes": ["Spin–orbit coupling doesn't change the gap in r²SCAN on this structure, and so is taken not to change HSE06's.", "The remaining notes are on the crystal's structure and ground state.", "Its volume ends 5% smaller than in the measured structure from which it began. The calculation leaves out thermal and zero-point expansion."]}, "run_times": {"this_property": ["HSE06 single point with band energies (38 atoms, 30 k-points, bands at 7 k-points): 30 s on 16 vCPUs (AMD EPYC).", "r²SCAN single point, 2 runs (38 atoms): 6 s (30 k-points) and 19 s (112 k-points) on 16 vCPUs.", "r²SCAN single point with band energies, 2 runs (38 atoms, 30 k-points): 14 s (bands at 107 k-points) and 20 s (bands at 45 k-points) on 16 vCPUs.", "r²SCAN+SOC single point with band energies (38 atoms, 30 k-points, with a search for the band edges over many further k-points): 20 s on 16 vCPUs (AMD EPYC).", "Together these used 29 vCPU-minutes.", "Of these, the runs added for a study of the band edges with spin–orbit coupling (methods run: r²SCAN, r²SCAN+SOC) used 21 vCPU-minutes.", "A calculation may also rest on runs that weren't added for it."]}}